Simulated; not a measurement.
{"formula": "MgPd5In4", "space_group": "P4/mmm", "property": "orbital make-up of the electronic states", "method": {"name": "r²SCAN, with Löwdin's projections of the states", "program": "our DFT code", "known_error": "In our tests on 61 crystals, our DFT code and VASP agreed within 0.05 eV on a centre and 1 point on a share nine times in ten, but another choice of orbitals often changes a share by 10 to 60% of itself, and typically moves a centre by 0.1 eV, or by 0.3 for an early metal's d and 0.7 for a metal's p."}, "notes": ["Our DFT code projects the states on free atoms' orbitals, made orthogonal by Löwdin's method, and our own script averages over energy, so counts and shares are approximate.", "A shell's centre is the mean energy of the middle 80% of its filled states, over all its element's atoms, and its marks are the means around their 10% and 90% points. Its count includes its share of the bonds, so a formally empty shell has one too.", "Energies are from the Fermi level, and states are counted down to −12 eV, or −17 for In 5s and In 5p. A shell may have gaps between its marks, so its centre is a mean and needn't be a level. Weight in a distant band can pull a mark far out, and the centre too.", "Densities of states are of both spins, and are converged to about 5%, except beside narrow peaks and in dips. Those at the Fermi level are averaged over about 0.1 eV, so beside a steep edge they take in its tail.", "The rest of the states lies in shells that aren't named, such as most elements' outer s, or in no orbital, as between the atoms. Most metals' empty p shells aren't projected on, so their neighbours' counts and shares take in part of that weight.", "These states are calculated without spin–orbit coupling, which would split In 5p."], "values": {"filled_shells": {"Pd 4d": {"electrons_per_atom": 9.4, "centre_eV": -3.3, "lower_mark_eV": -4.8, "upper_mark_eV": -2.0}, "In 5s": {"electrons_per_atom": 1.0, "centre_eV": -6.73, "lower_mark_eV": -9.0, "upper_mark_eV": -2.3}, "In 5p": {"electrons_per_atom": 2.1, "centre_eV": -3.85, "lower_mark_eV": -7.6, "upper_mark_eV": -0.6}}, "states_at_the_fermi_level_per_eV_per_atom": 0.33, "mean_states_per_eV_per_atom_in_ranges_from_the_fermi_level": {"−1.5 to 0 eV": 0.38, "−0.3 to 0 eV": 0.36, "0 to 0.3 eV": 0.32, "0 to 1.5 eV": 0.26}, "shares_at_the_fermi_level_percent": {"In 5p": 39, "Pd 4d": 32, "In 5s": 10, "the rest": 19}, "states_at_the_fermi_level_per_eV_per_atom_of_its_element": {"Pd 4d": 0.21, "In 5s": 0.084, "In 5p": 0.32}}, "structure": {"cell": {"a": 3.26, "c": 16.117}, "sites": [["Mg", "1a", 0, 0, 0], ["Pd", "1d", 0.5, 0.5, 0.5], ["Pd", "2h", 0.5, 0.5, 0.0967], ["Pd", "2h", 0.5, 0.5, 0.2969], ["In", "2g", 0, 0, 0.1948], ["In", "2g", 0, 0, 0.3981]], "relaxed_in": "r²SCAN", "starting_structure": "a calculated one from the Alexandria database"}, "ground_state": {"method": "r²SCAN", "program": "our DFT code", "energy_above_hull_meV_per_atom": 25, "magnetic_order": "none"}, "notes_on_the_results": {"notes": ["Within 1.5 eV of the Fermi level the density of states, per eV and atom and averaged over about 0.1 eV, is highest (0.54) at −1.00 eV. It stays above half of that from −1.28 to +0.68 eV. Within 1.5 eV of the Fermi level it is lowest (0.20) at the lower end of that range."]}, "run_times": {"this_property": ["Our DFT code, r²SCAN single point with density of states (10 atoms, 363 k-points, 1,600-point k-mesh for the density of states): 22 s on 16 vCPUs (AMD EPYC)."]}}